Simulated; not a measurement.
{"formula": "Ba2LaSbO6", "space_group": "R-3", "property": "point defect", "of": {"defect": "Sb vacancy"}, "method": {"name": "r²SCAN supercell at one k-point, searched from several starting structures in PBEsol, corrected for its size, and set against HSE06's band edges", "program": "VASP 6.6.1, with our DFT code for the band edges and the permittivity, and pydefect 0.10.1 for the correction", "known_error": "This sort of defect wasn't checked systematically, but donors' levels deeper than 0.1 eV were 0.4 eV from measured ones on average, and anion vacancies' 0.6 eV; formation energies were 0.5 eV off for Schottky and Frenkel pairs, nearly all in halides, and a like calculation of neutral oxygen vacancies was 0.8 eV off."}, "notes": ["Charges from +3 to −5 were calculated, in a supercell of 60 atoms whose images lie 10.5 Å apart. There, at one mean-value k-point, away from Γ, VASP relaxed 70 defect structures with PBEsol, and then, with r²SCAN, the best at each charge that the defect held. A relaxation stops, often at its first step in the second functional, once it is predicted to gain under 4 meV more in the first or 8 meV in the second, and that gain is counted. One that runs out of steps may have up to 50 meV left. The size correction (after Kumagai and Oba) uses a static permittivity of 20 to 27 by axis.", "The remaining notes are on the crystal's structure and ground state.", "The gap in r²SCAN is typically 20 to 30% too narrow, by our tests."], "structure": {"cell": {"a": 6.14, "c": 14.852}, "sites": [["Ba", "6c", 0, 0, 0.2517], ["La", "3a", 0, 0, 0], ["Sb", "3b", 0, 0, 0.5], ["O", "18f", 0.031, 0.4669, 0.2441]], "relaxed_in": "r²SCAN", "starting_structure": "a calculated one from the Materials Project"}, "values": {"host_band_gap_eV": 5.85, "stable_charges": [3, 2, 1, -1, -3, -5], "further_charges_may_be_stable": true, "transition_levels": [{"charges": "+3/+2", "above_valence_band_eV": 1.27, "below_conduction_band_eV": 4.58}, {"charges": "+2/+1", "above_valence_band_eV": 1.61, "below_conduction_band_eV": 4.24}, {"charges": "+1/-1", "above_valence_band_eV": 2.03, "below_conduction_band_eV": 3.82}, {"charges": "-1/-3", "above_valence_band_eV": 2.38, "below_conduction_band_eV": 3.47}, {"charges": "-3/-5", "above_valence_band_eV": 2.62, "below_conduction_band_eV": 3.24}], "formation_energy_with_fermi_level_at_valence_band_top_eV": {"+3": 1.59, "+2": 2.86, "+1": 4.47, "0": 6.51, "-1": 8.54, "-2": 11.14, "-3": 13.3, "-5": 18.53}, "formation_energy_with_fermi_level_in_mid_gap_eV": 3.9, "growth_for_these_energies": {"favours_the_defect": "most", "chemical_potentials_from_elements_at_0_K_eV": {"Sb": -5.59}, "in_equilibrium_with": ["O₂ gas at 1000 K and 1 bar", "solid BaO from the Materials Project", "solid BaLa₂O₄ from the Materials Project"]}, "opposite_growth": {"chemical_potentials_from_elements_at_0_K_eV": {"Sb": 0.0}, "in_equilibrium_with": ["elemental Sb"], "adds_to_formation_energy_eV": 5.59}, "unpaired_electrons": {"+3": 2, "+2": 1, "+1": 0, "-1": 0, "-3": 0, "-5": 0}, "capture_of_a_carrier": {"charge_before": -1, "captures": "electron", "zero_phonon_line_eV": 3.25, "relaxation_energy_eV": 3.36, "mean_phonon_energy_meV": 32, "huang_rhys_factor": null, "classical_barrier_to_nonradiative_capture_eV": 0.0, "emission_peak_if_radiative_eV": null, "emission_width_at_300_K_eV": null}}, "ground_state": {"method": "r²SCAN", "program": "our DFT code", "energy_above_hull_meV_per_atom": 0, "magnetic_order": "none"}, "notes_on_the_results": {"notes": ["Aligned by the mean electrostatic potential, HSE06's valence-band top lies 0.77 eV below r²SCAN's, and its conduction-band bottom 0.24 eV above r²SCAN's, whose gap is 4.85 eV with the supercell's settings. These values leave out spin–orbit coupling, which hardly changes the ground state's gap. Unless it is said below, a deep level stays put while those edges move, so its depth changes by that edge's shift.", "The level (+1/−1) takes more than one electron at once, but there the charge 0 lies 0.01 eV higher, so near that a negative U isn't shown. The level (−1/−3) takes more than one electron at once (negative U), and there the charge −2 lies 0.22 eV higher. The level (−3/−5) takes more than one electron at once (negative U), and there the charge −4 lies 0.16 eV higher with its hole self-trapped (and its self-interaction taken out).", "At a charge of −5, its 6 nearest O (at first 2.00 Å away) move about 0.3 Å outwards. At a charge of −3, one O atom nearby moves 1.0 Å, and then has 1 O at 1.47 Å, while one other O atom moves 0.7 Å. At a charge of −1, one O atom nearby moves 1.0 Å, and then has 1 O at 1.47 Å, while 4 other O atoms move 0.6 to 1.0 Å, and 4 atoms have between them formed 2 O–O bonds of 1.47 Å. At a charge of +1, one O atom nearby moves 1.5 Å, and then has 2 O at 1.45 Å, while one other O atom moves 1.1 Å, and 5 atoms have between them formed 3 O–O bonds of 1.44 to 1.47 Å. At a charge of +2, with one unpaired electron and 48% of the atoms' spin on one O, one O atom nearby moves 1.5 Å, and then has 2 O at 1.43 Å, while one other O atom moves 1.1 Å, and 5 atoms have between them formed 3 O–O bonds of 1.43 Å.", "At a charge of −1 the defect can capture an electron from the conduction-band bottom, which frees 3.25 eV. The atoms then move, by 19.6 amu^½ Å in mass-weighted distance, and give 3.36 eV to phonons, which is more than that, so it gives off no light. Of that relaxation, 0.20 eV is the correction for the cell's size, mostly for the ions' polarisation beyond it. The motion and its forces are only those within the cell. By the forces that set off that motion, the phonons' mean energy is 32 meV, and so the Huang–Rhys factor is 105. The two states' parabolas cross 0.00 eV up, which is the classical barrier to capture without light. Any error in HSE06's gap passes into these energies. This capture is at the level (−1/−2), 2.60 eV above the valence-band top and 3.25 eV below the conduction-band bottom. That isn't among the levels above, since the state at a charge of −2 misses being stable by 0.22 eV where it comes nearest. In that state, with one unpaired electron and 57% of the atoms' spin on one O, one O atom nearby moves 1.0 Å, and then has 1 O at 1.48 Å, while one other O atom moves 0.7 Å. Stiff modes rule the phonons' mean energy, and far softer ones the atoms' motion, so that Huang–Rhys factor can't be trusted. The electron is taken from its band's edge, though by this method it first traps itself in this crystal, by 0.93 eV, which would lower the zero-phonon line by as much. In our tests in GaN, this method's emission peaks were 0.15 to 0.9 eV too low.", "At a charge of +3 at least one starting structure didn't settle, or rearranged the whole cell, and is left out. At a charge of −3 or above, the vacancy's holes can bond the anions around it in many ways. So further starting structures brought those anions together, or moved one towards the empty site. The most promising new structures, if any, were also relaxed in r²SCAN, and count where it finds them clearly lower. A still lower one isn't ruled out. Much of the conduction-band bottom lies on La, whose 4f levels r²SCAN misplaces, so the defect's levels are less sure than usual. At a charge of −5 the correction for the cell's size is 4.2 eV. It takes the charge as a point, and hasn't been tested here at so high a charge, so what rests on that state is less sure than usual.", "With the Fermi level at the valence-band top, the formation energy is 16.07 eV at a charge of −4. By these runs that charge is never stable.", "O₂ is taken as no richer than at 1000 K and 1 bar, and all else is at 0 K. With the Fermi level less than 2.15 eV below the conduction-band bottom its energy is below zero, so it would form until it had pushed the Fermi level back.", "The size correction reaches 4.2 eV, so the energy at a charge of −3 and −5 is less sure. Its structure at a charge of +3 isn't described here, and may differ by bonds that are broken or made. Only the nearest neighbours are listed, so longer bonds may be left out. HSE06 often makes so wide a gap too narrow, by a few tenths of an eV or, in the widest, by over 2 eV, so levels may lie further from one edge or both than is given, and one just inside the true gap may be missed. The edges' error also passes into the formation energies of charged states, and of those with a shallow or localised carrier."]}, "run_times": {"this_property": ["Our DFT code, r²SCAN single point (10 atoms, 4×4×4 k-mesh): 7 s on 4 vCPUs (AMD EPYC).", "Our DFT code, HSE06 single point with band energies (10 atoms, 3×3×3 k-mesh, bands at 1 k-point): 16 s on 16 vCPUs (AMD EPYC).", "Our DFT code, r²SCAN single point with band energies (10 atoms, 5×5×5 k-mesh, bands at 4 k-points): 10 s on 4 vCPUs (AMD EPYC).", "Our DFT code, r²SCAN DFPT Γ-point phonons, permittivity and Born charges with their ground state (10 atoms, 4×4×4 k-mesh, further k-points of its own for the field's response): 22 s on 16 vCPUs (AMD EPYC).", "pydefect, finite-size charge corrections, 89 runs: 1 to 4 s each on 4 vCPUs, summing to 3.5 min.", "Its runs, timed or not, include those on the perfect crystal, and any on an element, but not those behind its hull of competing phases."]}}